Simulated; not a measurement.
{"formula": "Rb3Pb2I2Br5", "space_group": "I4/mmm", "property": "band gap", "method": {"name": "HSE06, without phonons or spin–orbit coupling, but for the values that name the coupling", "program": "dft", "known_error": "In our tests on ten halides of Tl or Pb, HSE06 without spin–orbit coupling missed the measured gap by 0.3 eV on average, either way."}, "notes": ["The change that spin–orbit coupling makes to the gap is from HSE06 made self-consistent with it.", "If this is a halide perovskite, its gap with the coupling is far too narrow: in our tests by 0.5 eV with germanium, and in static cubic cells by 1.1 to 2.1 with tin and 1.5 with lead.", "Coordinates of k are in the reciprocal axes of the conventional cell."], "structure": {"cell": {"a": 5.842, "c": 29.692}, "sites": [["Rb", "2a", 0, 0, 0], ["Rb", "4e", 0, 0, 0.1727], ["Pb", "4e", 0, 0, 0.3996], ["I", "4e", 0, 0, 0.2943], ["Br", "2b", 0, 0, 0.5], ["Br", "8g", 0, 0.5, 0.0935]], "relaxed_in": "r²SCAN+rVV10", "starting_structure": "a calculated one from the Alexandria database"}, "values": {"band_gap_eV": 2.51, "gap_type": "direct", "valence_top_at": "zone-boundary point k = (0.5, 0.5, 0)", "conduction_bottom_at": "zone-boundary point k = (0.5, 0.5, 0)", "least_direct_gap_eV": 2.51, "band_gap_with_spin_orbit_eV": 1.53, "least_direct_gap_with_spin_orbit_eV": 1.53}, "ground_state": {"method": "r²SCAN+rVV10", "program": "dft", "energy_above_hull_meV_per_atom": 58, "band_gap_eV": 2.25, "band_gap_with_spin_orbit_eV": 1.29, "magnetic_order": "none"}, "run_times": {"this_property": ["HSE06 single point with band energies, 2 runs (12 atoms): 12 s (9 k-points, bands at 1 k-point) and 17 s (25 k-points, bands at 2 k-points) on 16 vCPUs (Intel Xeon).", "HSE06+SOC single point with band energies (12 atoms, 9 k-points, bands at 1 k-point): 24 s on 32 vCPUs (Intel Xeon).", "Together these used 21 vCPU-minutes."]}}